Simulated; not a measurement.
{"reaction": "[Ti(OH)₄(H₂O)₂] + CH₃O₃S⁻ + H⁺ ⇌ [Ti(CH₃O₃S)(OH)₃(H₂O)₂] + H₂O", "what": "Exchange of hydroxide, oxide or water for CH₃O₃S⁻, and a proton, to give Ti(IV) with 1 × methanesulfonate, at a net charge of 0", "ligand": {"name": "methanesulfonate", "as_a_neutral_molecule": "CH₄O₃S", "SMILES_without_its_movable_protons,_and_with_its_donors_numbered": "[O-:1]S(C)(=[O:2])=[O:3]"}, "about": "An equilibrium in water at 25 °C and infinite dilution, of the sort that decides what wet etches, cleans and polishes dissolve and keep in solution. A complex here has one central atom, and is given in its lowest form found, with whatever number of bound waters that has. Ions and ligands are crossed to fill series, so many of these species would really precipitate, polymerise or react further, or form too slowly to be seen, and none of that is considered.", "series": ["Exchange of hydroxide, oxide or water for CH₃O₃S⁻, and a proton, to give M(IV) with 1 × methanesulfonate, at a net charge of 0", "Exchange of hydroxide, oxide or water for L, with a charge of −1, and a proton, to give Ti(IV) with 1 × L, at a net charge of 0", "Exchange of hydroxide, oxide or water for CH₃O₃S⁻, and a proton, to give Ti(IV) with n × methanesulfonate, at a net charge of 0", "Exchange of hydroxide, oxide or water for CH₃O₃S⁻, and a proton, to give Ti(IV) with 1 × methanesulfonate, at a net charge of q"], "method": {"solvent": "There are two models of the water, both inside a continuum. The fuller one gives each solute 12 explicit outer waters, beyond any that are bound to its centre. The other has no outer waters. The continuum has no hydrogen bonds, and hydrates small or highly charged ions too weakly, so without outer waters a reaction that neutralises charge is often too favourable by many powers of ten.", "structures": "The learned potential OrbMol-v2, with a cheap continuum and corrections from DFT, searched the number of bound waters, the donors, the protons' places, the shape and the conformation. The lowest forms were then relaxed in B3LYP-D4 by PySCF, in C-PCM water with SMD's radii, with def2-SVP on H to F, def2-TZVP on heavier atoms (less the main groups' f functions), and diffuse functions on N, chalcogens and halogens. They were ranked by their free energy in ωB97M-V, the main method, less 8 kJ/mol for each bound water, which is our estimate of its gain from outer waters. The lowest was given outer waters, as were any close second and any likely form with one or two more bound waters, which may last only among outer ones. The lowest of those was then taken, by that method and the potential's vibrations, or by DFT's own where those were in doubt. It's used in every method. The model with no outer waters uses the form from which that cluster was begun, which needn't be its own lowest. Except under its clusters, a species is described below as it is with no outer waters.", "outer_waters": "The learned potential searched about 250 arrangements of the outer waters on that form, and B3LYP-D4 relaxed the whole of the likeliest cluster in which the solute keeps its protons and ligands. Its vibrations are from one-sided differences of DFT's forces, less the potential's estimate of their anharmonic error. A solute X has the chemical potential of X(H₂O)₁₂, less that of (H₂O)₁₂ at a twelfth of the liquid's concentration. One minimum so stands for the liquid's many arrangements. Bound waters may come off as it relaxes, which leaves more than 12 outer ones, and those further ones are subtracted at water's own chemical potential. The solute's conformation isn't searched again among the waters, so it may keep an inner hydrogen bond that they would really open. A free ligand, or an ion with only water's ligands, usually has the mean of two or three independent searches. Any CCSD(T) value with outer waters is ωB97M-V's, plus what CCSD(T) changes in the reaction without them, in which each proton is for this counted as H₃O⁺ less H₂O. There is none if a species has another form among the waters.", "free_energies": "All methods share the terms for nuclear motion: a rigid rotor with B3LYP-D4's unscaled harmonic vibrations, from differences of its forces, with Grimme's free-rotor entropy for modes under about 100 cm⁻¹. Small imaginary wavenumbers, which waters' nearly free turns often give, count as real. The terms include the spin's multiplicity and the symmetry number, which for a complex and its clusters is that of its donors on the nearest ideal polyhedron, halved if it's chiral and its ligand isn't. A linear complex has the whole molecule's, if that is larger. Other forms, conformers and orbital degeneracy aren't counted. Solutes are at 1 mol/L, and water is the pure liquid.", "stand_ins": "So it searched again, with a closed-shell element standing in for the centre, for the outer waters of [Ti(OH)₄(H₂O)₂], and for the outer waters of [Ti(CH₃O₃S)(OH)₃(H₂O)₂]. DFT relaxed both results with the real element, and the second was taken if it was clearly lower or a new form.", "energies": "Final energies are single points by PySCF, in the def2-TZVPD basis with density fitting, in SMD's continuum of water at 25 °C, with SMD18's radii for Br and I and at least 2 Å for each metal. Elements past Kr have def2's scalar-relativistic core potentials, and there is no other relativity, no spin–orbit coupling and no counterpoise correction. The second continuum is C-PCM, with 1.2 times the van der Waals radii (1.32 Å for H, and at least 2.4 Å for metals) and no surface tensions. The values in a vacuum are on the same structures. There most ions with two or more negative charges don't bind their last electrons, which only the basis holds in. CCSD(T) is a composite estimate of its basis limit in a vacuum, with ωB97M-V's solvation energy added: Hartree–Fock in quadruple zeta, MP2's correlation extrapolated from triple and quadruple zeta (both by PySCF), and Psi4's DLPNO-CCSD(T) less its local MP2 in triple zeta, with its normal cut-offs, but for a tight one on pairs and looser ones on triples. The bases are jun-cc-pV(n+d)Z for H, B to F and Al to Cl, cc-pwCVnZ for the d block, and aug-cc-pwCVnZ less its highest diffuse shell for the heavier p block, with core potentials from Cu on. The d block's outer cores and the heavier p block's d shells are correlated, and other cores are frozen. On 14 small reactions of ours, the local approximation was 0.014 eV (0.6% of their mean size) from canonical CCSD(T) on average, and at most 0.04 eV (3%), and bound every complex a little too weakly. The local approximation can err more for a metal's oxo ions than for other species. On seven such reactions it was within 0.04 eV of canonical CCSD(T) for four, and off by 1.0, 2.2 and 2.3 powers of ten for the rest, the last being for HMnO₄'s pKa with no outer waters, which it puts at −2.0 against the canonical −4.3 (about 50% off).", "water": "With outer waters, a water molecule's chemical potential is the step from (H₂O)₁₂ to (H₂O)₁₃, by the means of about 16 searches of each. Without them, it's that of one molecule in the continuum, at 55.34 mol/L.", "protons": "With outer waters, the proton's chemical potential is calculated, as the step from (H₂O)₁₂ to H⁺(H₂O)₁₂. Without them it isn't calculated: its hydration free energy is −1112.5 kJ/mol, which Tissandier and colleagues derived from measurements (as given by Kelly, Cramer and Truhlar, J. Phys. Chem. B 111, 408).", "properties": "Charges, spins and Wiberg's bond orders are of ωB97M-V's orbitals in SMD, in intrinsic atomic orbitals that are built on the free atoms' Hartree–Fock orbitals. The frontier levels are that calculation's too, where the lowest empty one is often a diffuse state, and the dipole is about the centre of mass.", "tests": "Of 464 species that were searched again with twice the starts, 13 came out over 14 kJ/mol lower with outer waters, which is 2.5 powers of ten in a constant, and 13 as much higher. The largest fall was 25 kJ/mol. Of 925 searches of outer waters on ions that had several, 1 ended over 25 kJ/mol above their middle one, or the lower of two. Such a stray is left out, but wouldn't be noticed in a complex with a ligand, which nearly always has only one. In 189 reactions with no outer waters, ωB97M-V/def2-QZVPPD was 2.9 kJ/mol from the main method on average (4.2% of their free energies' mean size). In 189 reactions with no outer waters, ωB97M-V by Psi4 was 0.9 kJ/mol from the main method on average (1.3% of their free energies' mean size).", "runs": "The runs below include those on rival forms, whose warnings needn't apply to the forms that are used."}, "results": [{"model": "with 12 outer waters", "equation": "[Ti(OH)₄(H₂O)₂] + CH₃O₃S⁻ + H⁺ ⇌ [Ti(CH₃O₃S)(OH)₃(H₂O)₂] + H₂O", "known_error": "We found too few measured constants of this sort to check it. As a rough guide, this is the check of our binding constants. Against 553 binding constants that were measured, or follow from measured constants, ωB97M-V's values with 12 outer waters were 2.5 powers of ten off on average (50% of their mean size), with a mean error of +1.8.", "scatter": "Independent searches of one solute's outer waters scatter by about 6 kJ/mol, which here is a standard deviation of about 1.4 in the value.", "log₁₀ K of exchange": {"ωB97M-V": 6.9, "PBE0-D3(BJ)": 6.6, "r²SCAN-D4": 5.0, "CCSD(T)": 7.7}, "agreement": "The 4 methods agree in sign, and span 2.7, or 39% of ωB97M-V's value. They share the structures and the model of the water, whose errors aren't in that spread."}, {"model": "with no outer waters", "equation": "[Ti(OH)₄(H₂O)₂] + CH₃O₃S⁻ + H⁺ ⇌ [Ti(CH₃O₃S)(OH)₃(H₂O)₂] + H₂O", "known_error": "We found too few measured constants of this sort to check it. As a rough guide, this is the check of our binding constants. Against 553 binding constants that were measured, or follow from measured constants, ωB97M-V's values with no outer waters were 9.3 powers of ten off on average (185% of their mean size), with a mean error of +9.3.", "log₁₀ K of exchange": {"ωB97M-V": 4.8, "PBE0-D3(BJ)": 7.5, "r²SCAN-D4": 6.2, "LC-ωPBE-D3(BJ)": 7.9, "CCSD(T)": 7.2}, "agreement": "The 5 methods agree in sign, and span 3.1, or 65% of ωB97M-V's value. They share the structures and the model of the water, whose errors aren't in that spread.", "in_another_continuum": {"ωB97M-V in C-PCM": 6.9}}], "free_energy's_parts_kJ_per_mol": {"ωB97M-V energy in a vacuum": -1486.5, "ωB97M-V SMD solvation": 278.1, "the protons' cited hydration": 1112.5, "B3LYP-D4 nuclear motion, with spin and symmetry": 68.5, "total with no outer waters": -27.4, "ωB97M-V change to the model with outer waters": -12.2, "total with 12 outer waters": -39.7}, "species": [{"species": "[Ti(OH)₄(H₂O)₂]", "spin": "singlet", "coordination_number": 6, "shape": "distorted octahedral", "opposite_each_other": ["H₂O and OH", "H₂O and OH", "OH and OH"], "bonds_to_the_centre": [{"donor": "OH", "B3LYP-D4_lengths_Å": [1.843, 1.851, 1.873, 1.9], "ωB97M-V_bond_orders": [0.96, 0.92, 0.86, 0.77]}, {"donor": "H₂O", "B3LYP-D4_lengths_Å": [2.32, 2.424], "ωB97M-V_bond_orders": [0.22, 0.17]}], "ωB97M-V_charges_e": {"Ti": 1.49, "OH, on average": -0.43, "H₂O, on average": 0.12}, "most_positive_proton": {"on": "O", "ωB97M-V_charge_e": 0.427, "B3LYP-D4_bond_length_Å": 0.97}, "ωB97M-V_levels_eV": {"highest filled": -10.737, "lowest empty": 0.595}, "ωB97M-V_dipole_D": 10.85, "ωB97M-V_SMD_solvation_energy_kJ_per_mol": -156.3, "CCSD_T1_diagnostic": 0.0224, "B3LYP-D4_zero_point_energy_kJ_per_mol": 260.5, "symmetry_number": 2, "searched": {"relaxations by the learned potential": 264, "constitutions ranked by DFT": 17, "forms that DFT began to relax": 7}, "other_forms": [{"form": "[Ti(OH)₄]", "spin": "singlet", "shape": "tetrahedral", "donors": {"OH": 4}, "free_energy_above_it_with_no_outer_waters_kJ_per_mol": {"ωB97M-V": -23.2, "PBE0-D3(BJ)": -31.7, "r²SCAN-D4": -17.3, "LC-ωPBE-D3(BJ)": -33.4}}, {"form": "[Ti(OH)₄(H₂O)]", "spin": "singlet", "shape": "trigonal bipyramidal", "donors": {"OH": 4, "H₂O": 1}, "free_energy_above_it_with_no_outer_waters_kJ_per_mol": {"ωB97M-V": -15.1, "PBE0-D3(BJ)": -18.9, "r²SCAN-D4": -11.7, "LC-ωPBE-D3(BJ)": -19.8}}], "forms_compared_with_outer_waters": {"about": "Each is from its own search, and as DFT left it. Their free energies are by ωB97M-V and the learned potential's vibrations, and are unsure by about 10 kJ/mol. ", "forms": [{"form": "[Ti(OH)₄(H₂O)₂]", "spin": "singlet", "shape": "octahedral", "donors": {"OH": 4, "H₂O": 2}, "free_energy_kJ_per_mol": 0}, {"form": "[Ti(OH)₄(H₂O)]", "spin": "singlet", "shape": "trigonal bipyramidal", "donors": {"OH": 4, "H₂O": 1}, "free_energy_kJ_per_mol": 0}, {"form": "[Ti(OH)₄]", "spin": "singlet", "shape": "tetrahedral", "donors": {"OH": 4}, "free_energy_kJ_per_mol": 4}]}, "its_clusters_with_outer_waters": [{"hydrogen_bonds_given_to_the_outer_waters": 8, "hydrogen_bonds_taken_from_them": 6, "ωB97M-V_charge_on_them_e": 0.03, "B3LYP-D4_bonds_to_the_centre_Å": {"OH": [1.845, 1.846, 1.859, 1.969], "H₂O": [2.232, 2.536]}, "ωB97M-V_chemical_potential_less_that_with_no_outer_waters_kJ_per_mol": 7.1}, {"hydrogen_bonds_given_to_the_outer_waters": 6, "hydrogen_bonds_taken_from_them": 6, "ωB97M-V_charge_on_them_e": 0.01, "B3LYP-D4_bonds_to_the_centre_Å": {"OH": [1.823, 1.834, 1.872, 1.958], "H₂O": [2.372, 2.415]}, "ωB97M-V_chemical_potential_less_that_with_no_outer_waters_kJ_per_mol": -1.8}]}, {"species": "CH₃O₃S⁻", "spin": "singlet", "ωB97M-V_most_negative_donor's_charge_e": -1.08, "ωB97M-V_levels_eV": {"highest filled": -9.793, "lowest empty": 1.113}, "ωB97M-V_dipole_D": 5.96, "ωB97M-V_SMD_solvation_energy_kJ_per_mol": -288.1, "CCSD_T1_diagnostic": 0.0158, "B3LYP-D4_zero_point_energy_kJ_per_mol": 131.2, "symmetry_number": 3, "searched": {"relaxations by the learned potential": 132, "constitutions ranked by DFT": 1, "forms that DFT began to relax": 1}, "its_clusters_with_outer_waters": [{"hydrogen_bonds_given_to_the_outer_waters": 0, "hydrogen_bonds_taken_from_them": 5, "ωB97M-V_charge_on_them_e": -0.29, "ωB97M-V_chemical_potential_less_that_with_no_outer_waters_kJ_per_mol": 7.9}, {"hydrogen_bonds_given_to_the_outer_waters": 0, "hydrogen_bonds_taken_from_them": 7, "ωB97M-V_charge_on_them_e": -0.35, "ωB97M-V_chemical_potential_less_that_with_no_outer_waters_kJ_per_mol": 8.9}, {"hydrogen_bonds_given_to_the_outer_waters": 0, "hydrogen_bonds_taken_from_them": 5, "ωB97M-V_charge_on_them_e": -0.28, "ωB97M-V_chemical_potential_less_that_with_no_outer_waters_kJ_per_mol": 6.8}]}, {"species": "[Ti(CH₃O₃S)(OH)₃(H₂O)₂]", "spin": "singlet", "coordination_number": 6, "shape": "distorted octahedral", "opposite_each_other": ["H₂O and OH", "H₂O and OH", "OH and sulfuryl O of CH₃O₃S"], "bonds_to_the_centre": [{"donor": "sulfuryl O of CH₃O₃S", "B3LYP-D4_lengths_Å": [2.106], "ωB97M-V_bond_orders": [0.37]}, {"donor": "OH", "B3LYP-D4_lengths_Å": [1.816, 1.822, 1.837], "ωB97M-V_bond_orders": [1.03, 1.01, 0.96]}, {"donor": "H₂O", "B3LYP-D4_lengths_Å": [2.211, 2.227], "ωB97M-V_bond_orders": [0.27, 0.25]}], "ωB97M-V_charges_e": {"Ti": 1.48, "CH₃O₃S": -0.68, "OH, on average": -0.36, "H₂O, on average": 0.13}, "most_positive_proton": {"on": "O", "ωB97M-V_charge_e": 0.436, "B3LYP-D4_bond_length_Å": 0.971}, "ωB97M-V_levels_eV": {"highest filled": -10.68, "lowest empty": 0.366}, "ωB97M-V_dipole_D": 9.83, "ωB97M-V_SMD_solvation_energy_kJ_per_mol": -135.5, "CCSD_T1_diagnostic": 0.0211, "B3LYP-D4_zero_point_energy_kJ_per_mol": 365.8, "symmetry_number": 1, "searched": {"relaxations by the learned potential": 176, "constitutions ranked by DFT": 25, "forms that DFT began to relax": 9}, "other_forms": [{"form": "[Ti(CH₃O₃S)(OH)₃(H₂O)]", "spin": "singlet", "shape": "trigonal bipyramidal", "donors": {"sulfuryl O of CH₃O₃S": 1, "OH": 3, "H₂O": 1}, "free_energy_above_it_with_no_outer_waters_kJ_per_mol": {"ωB97M-V": 15.5, "PBE0-D3(BJ)": 8.6, "r²SCAN-D4": 14.0, "LC-ωPBE-D3(BJ)": 9.8}}], "B3LYP-D4_harmonic_wavenumbers_cm⁻¹": "24i 43 61 96 127 131 146 159 174 183 200 209 227 229 237 242 253 273 311 316 338 348 388 432 456 492 517 534 552 560 578 591 647 684 696 760 823 973 974 1004 1095 1195 1340 1398 1404 1565 1595 3058 3176 3182 3449 3746 3765 3784 3794 3796 3822", "B3LYP-D4_atoms_Å": "Ti 0.000 0.000 0.000; O -2.500 -0.260 2.936; S -1.536 0.825 2.831; C -2.316 2.323 3.341; O -1.146 1.076 1.401; O -0.331 0.639 3.649; H -1.595 3.144 3.236; H -3.195 2.490 2.705; H -2.616 2.200 4.391; O 1.373 -0.634 -1.006; O 0.811 2.047 -0.334; O -1.237 0.409 -1.295; O -0.624 -1.568 0.687; O 1.467 0.246 1.635; H 2.081 -0.501 1.722; H 2.171 -0.163 -1.292; H -1.461 -1.674 1.168; H 0.140 2.727 -0.510; H 1.033 0.358 2.513; H -2.154 0.606 -1.047; H 1.352 2.393 0.395", "its_clusters_with_outer_waters": [{"hydrogen_bonds_given_to_the_outer_waters": 6, "hydrogen_bonds_taken_from_them": 6, "ωB97M-V_charge_on_them_e": 0.11, "B3LYP-D4_bonds_to_the_centre_Å": {"sulfuryl O of CH₃O₃S": [2.123], "OH": [1.818, 1.836, 1.84], "H₂O": [2.202, 2.237]}, "ωB97M-V_chemical_potential_less_that_with_no_outer_waters_kJ_per_mol": -3.7}], "the_first_cluster's_B3LYP-D4_atoms_Å": "Ti 0.000 0.000 0.000; O -3.225 0.985 2.949; S -1.788 1.125 2.726; C -1.367 2.818 2.995; O -1.447 0.849 1.301; O -0.968 0.306 3.624; H -0.291 2.934 2.815; H -1.948 3.432 2.295; H -1.617 3.069 4.035; O 1.568 -0.429 -0.854; O 0.774 2.096 0.089; O -1.021 0.566 -1.393; O -0.711 -1.681 0.229; O 1.076 -0.197 1.912; H 1.642 -1.027 2.005; H 2.015 0.275 -1.380; H -1.699 -1.820 0.233; H 1.387 2.276 0.845; H 0.463 -0.183 2.683; H -2.017 0.490 -1.398; H 1.304 2.258 -0.725; O 1.982 -4.740 -1.287; H 2.436 -5.148 -2.039; H 2.541 -3.964 -1.037; O 0.162 -3.814 1.714; H -0.409 -3.857 2.495; H -0.183 -3.051 1.188; O 3.288 -2.469 -0.483; H 2.687 -1.701 -0.678; H 4.162 -2.219 -0.816; O 2.358 2.220 2.304; H 3.309 2.205 2.116; H 2.084 1.276 2.322; O -0.200 -3.231 -2.100; H 0.535 -3.828 -1.822; H -0.370 -2.672 -1.312; O -3.378 -2.021 0.220; H -3.685 -2.878 -0.113; H -3.785 -1.910 1.121; O 2.196 1.849 -2.267; H 2.973 2.229 -2.703; H 1.560 1.579 -2.983; O 0.230 0.851 -3.826; H 0.517 -0.081 -3.984; H -0.310 0.783 -3.003; O -4.359 -1.553 2.689; H -4.021 -0.642 2.840; H -5.325 -1.473 2.718; O 1.004 -1.802 -4.102; H 1.952 -1.858 -3.905; H 0.565 -2.297 -3.362; O 2.487 -2.408 2.160; H 2.925 -2.480 1.281; H 1.717 -3.024 2.092; O -3.676 0.250 -1.282; H -4.088 0.054 -2.137; H -3.682 -0.606 -0.787"}], "run_times": ["a search by a learned potential (OrbMol-v2, with a cheap continuum), with single points by B3LYP-D4 in C-PCM water in PySCF, 3 runs (3 to 18 atoms): 18 to 147 s each on 8 vCPUs (AMD EPYC, Intel Xeon).", "relaxation of the likeliest forms by B3LYP-D4 in C-PCM water, in PySCF, 3 runs (15 to 21 atoms): 50 to 633 s each on 8 vCPUs (AMD EPYC, Intel Xeon).", "a search by a learned potential (OrbMol-v2, with a cheap continuum), with single points and forces by B3LYP-D4 in C-PCM water in PySCF, 2 runs (18 to 24 atoms): 146 to 834 s each on 8 vCPUs (AMD EPYC, Intel Xeon).", "relaxation of the likeliest forms by B3LYP-D4 in C-PCM water, in PySCF, 2 runs (3 to 8 atoms): 17 to 27 s each on 4 vCPUs (AMD EPYC, Intel Xeon).", "vibrations by B3LYP-D4 in C-PCM water, in PySCF, 4 runs (3 to 12 atoms): 5 to 366 s each on 4 vCPUs (AMD EPYC, Intel Xeon).", "def2-TZVPD single points in PySCF, in four functionals in SMD water, and in ωB97M-V also in C-PCM and a vacuum, 11 runs (3 to 21 atoms): 11 to 1,377 s each on 4 vCPUs (AMD EPYC, Intel Xeon).", "vibrations by B3LYP-D4 in C-PCM water, in PySCF, 3 runs (15 to 21 atoms): 216 to 531 s each on 16 vCPUs (AMD EPYC).", "a search for forms with more bound waters by a learned potential (OrbMol-v2, with a cheap continuum), with single points by B3LYP-D4 in C-PCM water in PySCF, 2 runs (18 to 24 atoms): 66 to 101 s each on 8 vCPUs (AMD EPYC, Intel Xeon).", "a search of outer waters by a learned potential (OrbMol-v2, with a cheap continuum), 12 runs (44 to 57 atoms): 400 to 972 s each on 32 vCPUs (AMD EPYC, Intel Xeon).", "relaxation with outer waters by B3LYP-D4 in C-PCM water, in PySCF, 21 runs (44 to 57 atoms): 397 to 1,679 s each on 16 vCPUs (AMD EPYC, Intel Xeon).", "a search of outer waters by a learned potential (OrbMol-v2, with a cheap continuum), with a closed-shell stand-in for the centre, 9 runs (45 to 57 atoms): 612 to 1,769 s each on 32 vCPUs (AMD EPYC, Intel Xeon).", "def2-TZVPD single points in PySCF, in three functionals in SMD water, 11 runs (44 to 51 atoms): 560 to 1,201 s each on 16 vCPUs (AMD EPYC).", "vibrations with outer waters by B3LYP-D4 in C-PCM water, in PySCF, 10 runs (44 to 57 atoms): 1,268 to 2,546 s each on 32 vCPUs (AMD EPYC, Intel Xeon).", "def2-TZVPD single points in PySCF, in three functionals in SMD water (57 atoms): 1,406 s on 32 vCPUs (AMD EPYC)."]}